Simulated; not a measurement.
{"formula": "MgPd2Zn2", "space_group": "P4/mbm", "property": "relaxed structure and formation energy", "method": {"name": "r²SCAN", "program": "dft", "known_error": "On alloys and other crystals with few anions or none in our tests, it missed measured formation enthalpies by 0.05 eV per atom and volumes by 1.5% on average. Its competing phases and elements may have used any of our builds. Put on one zero, their energies agreed within 0.13 meV per atom in nine of ten, but about one magnetic run in fifty ended in another state."}, "notes": ["A learned potential took the relaxation's first steps, and DFT finished it. No distortion of lower symmetry was looked for, except any that an order of spins or orbitals brings, so the crystal may be unstable against one.", "The hull is built from a list of measured and predicted phases of these elements, in the same method. Most of those were relaxed by a learned potential and then loosely by DFT, which in a few left the potential's cell as it was.", "In our tests the cohesive energies of 22 transition metals missed by 0.4 eV per atom on average, and a compound carries its elements' errors in proportion.", "The states at the Fermi level are averaged over about 0.1 eV.", "The formation energy is relative to hcp Mg, fcc Pd (ferromagnetic in r²SCAN, unlike the real metal; the moments lower that metal by about 10 meV per Pd atom) and hcp Zn.", "Our list of phases has no other structure of this formula, so none was compared."], "structure": {"cell": {"a": 7.278, "c": 2.918}, "sites": [["Mg", "2a", 0, 0, 0], ["Pd", "4g", 0.1483, 0.6483, 0], ["Zn", "4h", 0.3515, 0.8515, 0.5]], "relaxed_in": "r²SCAN", "before_relaxation": {"source": "a calculated one from the Alexandria database", "space_group": "P4/mbm", "cell": {"a": 7.33, "c": 2.979}, "sites": [["Mg", "2a", 0, 0, 0], ["Pd", "4g", 0.148, 0.648, 0], ["Zn", "4h", 0.3509, 0.8509, 0.5]]}}, "values": {"formation_energy_eV_per_atom": -0.485, "energy_above_hull_meV_per_atom": 85, "cohesive_energy_eV_per_atom": 3.06, "band_gap_eV": 0.0, "states_at_fermi_level_per_eV_per_atom": 0.32, "unenhanced_sommerfeld_coefficient_mJ_per_K2_per_mol_of_atoms": 0.76, "density_g_per_cm3": 7.91, "volume_Å3_per_atom": 15.45, "magnetic_order": "none", "dimensions_of_bonding": 3, "is_polar": false, "nearest_neighbours_Å": {"Pd–Zn": 2.55, "Mg–Pd": 2.78}, "neighbours": {"Mg": "4 Pd at 2.78 Å, 2 Mg at 2.92 Å and 8 Zn at 3.14 Å", "Pd": "6 Zn (2 at 2.55 and 4 at 2.61 Å), 2 Mg at 2.78 Å and 3 Pd (2 at 2.92 and 1 at 3.05 Å)", "Zn": "6 Pd (2 at 2.55 and 4 at 2.61 Å), 3 Zn (2 at 2.92 and 1 at 3.06 Å) and 4 Mg at 3.14 Å"}, "lowest_mixture_of_other_formulas": [{"formula": "MgPd4Zn3", "space_group": "P4/mmm", "share_of_atoms": 0.6, "formation_energy_eV_per_atom": -0.634, "structure_is_from": "Alexandria"}, {"formula": "Mg2PdZn3", "space_group": "R-3m", "share_of_atoms": 0.3, "formation_energy_eV_per_atom": -0.409, "structure_is_from": "Alexandria"}, {"formula": "MgPd2Zn", "space_group": "P4/mmm", "share_of_atoms": 0.1, "formation_energy_eV_per_atom": -0.67, "structure_is_from": "OQMD"}], "energy_above_that_mixture_meV_per_atom": 85}, "notes_on_the_results": {"notes": ["No lower state came from starting with parallel spins."]}, "run_times": {"relaxation_and_ground_state": ["The learned potential PET-MAD, first guess at the structure, which DFT may not use (10 atoms): 17 s on 4 vCPUs (AMD EPYC).", "r²SCAN single point, 5 runs (10 atoms): from 14 s (72 k-points, spin-polarised) to 28 s (550 k-points) on 4 vCPUs (Intel Xeon), summing to 1.7 min.", "r²SCAN relaxation (10 atoms, 252 k-points, 7 steps): 29 s on 4 vCPUs (Intel Xeon).", "r²SCAN relaxation (10 atoms, 550 k-points, 4 steps): 19 s on 16 vCPUs (Intel Xeon).", "r²SCAN single point with band energies (10 atoms, 288 k-points, bands at 168 k-points): 10 s on 16 vCPUs (AMD EPYC).", "Together these used 17 vCPU-minutes."]}}